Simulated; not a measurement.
{"formula": "Ag", "space_group": "Fm-3m", "property": "dilute substitutional solute", "of": {"solute": "Cu"}, "method": {"name": "r²SCAN supercell, relaxed in a fixed cell and corrected for its strain", "program": "dft", "known_error": "In pure non-magnetic metals, plain r²SCAN missed 22 measured heats of solution by 0.13 eV on average and up to 0.5, 32 changes of volume by 0.6 Å³ and up to 3.8, with transition metals' the worst, and 18 bindings with a vacancy by 0.07 eV and up to 0.2, and all three heats at saturation were 0.3 to 0.7 eV too high."}, "notes": ["One atom of Cu took the place of one of Ag in a supercell of 48 atoms that repeats every 10.1 Å, and the atoms were relaxed in the fixed cell.", "No site between the atoms was calculated. Each relaxation kept its starting symmetry, so a lower form with less would have been missed. Zero-point motion and the entropy of vibrations are left out."], "structure": {"cell": {"a": 4.105}, "sites": [["Ag", "4a", 0, 0, 0]], "relaxed_in": "r²SCAN", "starting_structure": "a measured one from the Crystallography Open Database"}, "values": {"replaces": "Ag", "heat_of_solution_from_its_element_eV": 0.42, "heat_of_solution_at_saturation_eV": 0.42, "change_of_volume_Å3_per_solute_atom": -5.3, "strongest_binding_with_a_neighbouring_vacancy_eV": -0.02}, "ground_state": {"method": "r²SCAN", "program": "dft", "energy_above_hull_meV_per_atom": 0, "magnetic_order": "none"}, "notes_on_the_results": {"notes": ["Its heat of solution is 0.42 eV, counted from fcc Cu (space group Fm-3m). None of the compounds of Cu that were calculated would form first, so the heat at saturation is the same. The higher that is, the less dissolves.", "Relaxing moves the nearest atoms: 12 Ag by 0.04 Å inwards on average. By the cell's stress and the host's bulk modulus, each atom of Cu would shrink the crystal by 5.3 Å³, or 31% of a mean atom's volume. The Cu has next to no moment.", "Its binding energy with a vacancy of Ag at 2.90 Å is −0.02 eV, which is too little to tell from none. There the Cu moves 0.06 Å away from the empty site. That is counted from the solute and the vacancy in cells of their own, with every cell corrected for its strain."]}, "run_times": {"this_property": ["Choice of a supercell: 3 s on 16 vCPUs (AMD EPYC).", "r²SCAN single point, 3 runs (1 atom, 8,640 k-points): 38 to 40 s each on 4 vCPUs (AMD EPYC), summing to 2.0 min.", "r²SCAN single point, 7 runs: from 63 s (48 atoms, 3×3×3 k-mesh, spin-polarised) to 4.3 min (47 atoms, 180 k-points) on 16 vCPUs (AMD EPYC), summing to 16 min.", "r²SCAN relaxation in a fixed cell, 6 runs (3×3×3 k-mesh): from 33 s (48 atoms, 3 steps) to 1.7 min (47 atoms, 4 steps) on 16 vCPUs (AMD EPYC), summing to 6.0 min.", "Together these used 6.0 vCPU-hours.", "Its runs, timed or not, include those on the perfect crystal, but not any shared ones behind its elements' energies and its competing phases."]}}